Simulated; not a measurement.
{"formula": "LaRhH4", "space_group": "Immm", "property": "effective masses", "method": {"name": "r²SCAN without spin–orbit coupling or phonons, as the bare bands' conductivity masses, averaged over each edge's carriers at 300 K", "program": "The DFT code and BoltzTraP2 26.3.1", "known_error": "We have no test on the edges of a gap that may lie between d levels, whose masses depend strongly on the functional."}, "notes": ["A carrier's mass is the harmonic mean over directions.", "The distance to the next band is the least at one k-point, among the states within 0.1 eV of the edge.", "Coordinates of k are in the reciprocal axes of the conventional cell."], "values": {"electron_mass_mₑ": 0.21, "electron_masses_by_direction_mₑ": {"along a": 0.11, "along b": 0.3, "along c": 0.59}, "electron_density_of_states_mass_mₑ": 0.41, "effective_density_of_conduction_states_at_300_K_per_cm3": 6.6e+18, "conduction_bottom_at": "near k = (0.55, 0, 0)", "distance_to_the_next_conduction_band_eV": 2.2, "hole_mass_mₑ": 0.55, "hole_masses_by_direction_mₑ": {"along a": 0.21, "along b": 2.7, "along c": 3.7}, "hole_density_of_states_mass_mₑ": 2.1, "effective_density_of_valence_states_at_300_K_per_cm3": 7.9e+19, "valence_top_at": "zone-boundary point k = (0.5, 0, 0.5)", "distance_to_the_next_valence_band_eV": 0.69}, "structure": {"cell": {"a": 4.13, "b": 4.635, "c": 6.894}, "sites": [["La", "2a", 0, 0, 0], ["Rh", "2c", 0.5, 0.5, 0], ["H", "8l", 0, 0.2575, 0.3336]], "relaxed_in": "r²SCAN", "starting_structure": "a calculated one from the Alexandria database"}, "ground_state": {"method": "r²SCAN", "program": "dft", "energy_above_hull_meV_per_atom": 0, "magnetic_order": "none"}, "notes_on_the_results": {"notes": ["The remaining notes are on the crystal's structure and ground state.", "At its size, the gap in r²SCAN is typically 20 to 40% too narrow, by our tests, and can be under half the real one."]}, "run_times": {"this_property": ["r²SCAN single point with band energies, 6 runs (6 atoms, 384 k-points): from 6 s (bands at 1 k-point) to 15 s (bands at 129 k-points) on 4 vCPUs (Intel Xeon), summing to 63 s.", "BoltzTraP2, band interpolation and Boltzmann transport (6 atoms, 2 bands, 561 irreducible k-points): 6 s on 4 vCPUs (AMD EPYC).", "Together these used 4.6 vCPU-minutes."]}}